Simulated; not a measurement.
{"formula": "MoS2", "space_group": "P6_3/mmc", "property": "point defect", "of": {"defect": "Mo vacancy"}, "method": {"name": "HSE06 supercell at one k-point, with the atoms held where r²SCAN+rVV10 left them after a search in PBEsol, and corrected for its size", "program": "VASP 6.6.1, with our DFT code for the band gap and the permittivities, and pydefect 0.10.1 for the correction", "known_error": "This sort of defect wasn't checked systematically, but donors' levels deeper than 0.1 eV were 0.3 eV from measured ones on average, and anion vacancies' 0.5 eV."}, "notes": ["Charges from +2 to −4 were calculated, in a supercell of 54 atoms whose images lie 9.5 Å apart. There, at one mean-value k-point, away from Γ, VASP relaxed 45 defect structures with PBEsol, and then, with r²SCAN+rVV10, the best at each charge that the defect held. A relaxation stops, often at its first step in the second functional, once it is predicted to gain under 4 meV more in the first or 8 meV in the second, and that gain is counted. One that runs out of steps may have up to 50 meV left. The size correction (after Kumagai and Oba) uses a static permittivity of 4.2 to 13.5 by axis.", "VASP then ran HSE06 on six of the defect's structures and on the perfect cell, with the atoms held. Those are the states that were stable in r²SCAN or might become so, and the hybrid hasn't tested any other charge. The valence-band top is the perfect cell's highest level, moved by r²SCAN's step from its k-point to the true top, and the gap of 1.7 eV is HSE06's by our DFT code.", "The remaining notes are on the crystal's structure and ground state.", "A crystal with this formula and space group has been made, but this one began from another, predicted structure, and needn't have the same arrangement of atoms.", "The gap in r²SCAN+rVV10 is typically 20 to 30% too narrow, by our tests."], "caution": "Some of these results are doubtful; see the notes after them.", "structure": {"cell": {"a": 3.171, "c": 13.567}, "sites": [["Mo", "2c", "1/3", "2/3", 0.25], ["S", "4e", 0, 0, 0.1353]], "relaxed_in": "r²SCAN+rVV10", "starting_structure": "a calculated one from the Alexandria database"}, "values": {"stable_charges": null, "transition_levels": null}, "ground_state": {"method": "r²SCAN+rVV10", "program": "our DFT code", "energy_above_hull_meV_per_atom": 24, "magnetic_order": "none"}, "notes_on_the_results": {"notes": ["The perfect crystal gains by a distortion that a defect or a carrier set off in another calculation, so it is probably unstable at 0 K, and these numbers are for the undistorted form.", "Its levels in HSE06 aren't settled, since not every run finished soundly.", "Counting from the valence-band top, the study from r²SCAN+rVV10's energies, in the same gap, has (0/−1) at 0.76 eV; (−1/−2) at 1.27 eV; (−2/−4) at 1.30 eV.", "These further numbers aren't settled. By HSE06's own states, at +1, 0, −1 and −2, (+1/0) lies 0.04 eV above the valence-band top, (0/−1) lies 0.78 eV above the valence-band top and (−1/−2) lies 0.01 eV below the conduction-band bottom.", "The remaining notes are on the crystal's structure and ground state.", "The crystal lies 24 meV per atom above another structure of this formula, a measured one (COD 1531960) in space group P6_3/mmc too but with its atoms arranged differently."]}, "run_times": {"this_property": ["Our DFT code, r²SCAN single point, 2 runs (6 atoms): 5 s (98 k-points) and 6 s (432 k-points) on 4 vCPUs (AMD EPYC).", "Our DFT code, r²SCAN single point with band energies, 4 runs (6 atoms): from 4 s (98 k-points, bands at 16 k-points) to 6 s (98 k-points, bands at 67 k-points) on 4 vCPUs (AMD EPYC), summing to 20 s.", "Our DFT code, HSE06 single point with band energies (6 atoms, 162 k-points, bands at 1 k-point): 23 s on 16 vCPUs (AMD EPYC).", "Our DFT code, r²SCAN DFPT Γ-point phonons, permittivity and Born charges with their ground state (6 atoms, 162 k-points, further k-points of its own for the field's response): 35 s on 4 vCPUs (AMD EPYC).", "pydefect, finite-size charge corrections, 44 runs: 2 to 3 s each on 4 vCPUs, summing to 1.9 min.", "Its runs, timed or not, include those on the perfect crystal, and the semilocal search for the defect's structures."]}}